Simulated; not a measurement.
{"formula": "As", "space_group": "R-3m", "property": "the elastic constants, and the bulk, shear and Young's moduli", "method": {"name": "small strains, starting from the crystal as relaxed in MS2", "program": "VASP 6.6.1", "run_in": "MS2", "as_run": ["VASP strained the relaxed crystal, in MS2."], "by_quantity": ["bulk modulus: MS2, Hill's mean"], "in_general": "The cell is strained slightly along each independent direction, its atoms are relaxed, and the elastic constants are read from the stresses, in the ground state's own method and magnetic order. The moduli are Hill's means for a dense polycrystal at 0 K. They say how a perfect crystal gives at first, and nothing of when it yields or breaks. Our DFT code, VASP or ABINIT gives the forces and stresses, and our own scripts fit the constants to them. Outside our DFT code they also relax the atoms, and they correct VASP's stress for its cutoff."}, "notes": ["VASP strained the relaxed crystal, in MS2."], "caution": "Some of these results are doubtful; see the notes after them.", "values": {"bulk_modulus_in_GPa": 50, "shear_modulus_in_GPa": 39, "Young's_modulus_in_GPa": 94}, "structure": {"cell": {"a": 3.759, "c": 10.276}, "sites": [["As", "6c", 0, 0, 0.2281]], "relaxed_in": "MS2", "starting_structure": "a measured one from the Crystallography Open Database"}, "notes_on_the_results": {"notes": ["Elastic constants in GPa (atoms relaxed under strains of about 2%, x along a and y in the plane of a and b): C₁₁ = 147, C₁₂ = 45.7, C₁₃ = 28.2, C₃₃ = 42.9, C₄₄ = 55.8, C₁₄ = −29.4.", "A polycrystal, by Hill's mean: bulk modulus 50.2 GPa, shear modulus 39.5 GPa, Young's modulus 93.9 GPa, Poisson's ratio 0.19. The crystal is so anisotropic that the mean is only a rough guide, since Reuss's and Voigt's bounds put the bulk modulus between 40.3 and 60.2 GPa and the shear modulus between 30.8 and 48.2 GPa."]}, "run_times": {"this_calculation": ["The learned potential PET-OMat, finite-difference Hessian to precondition DFT's relaxation, 4 runs (2 atoms): 11 to 12 s each on 4 vCPUs (AMD EPYC), summing to 45 s.", "VASP, MS2 relaxation in a fixed cell for the elastic constants, 4 runs (2 atoms, 22×22×22 k-mesh): from 7.6 min to 15 min (both of those: 3 steps) on 32 vCPUs (AMD EPYC), summing to 45 min.", "Together these used 24 vCPU-hours."]}}